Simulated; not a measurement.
{"film": "amorphous In–Ga oxide (In:Ga = 2:1)", "defect": "an oxygen vacancy", "method": "Plane-wave PAW DFT in VASP 6.6.1, with the potentials In_d, Ga_d_GW, Zn, O and H, at 450 eV, in a periodic amorphous cell of about 72 metal atoms, made self-consistent at the one k-point (¼, ¼, ¼). Each run begins with a rough one in PBEsol, which in a charged cell gives a BRMIX warning, as it starts from neutral atoms. Every run is a single point at a structure that r²SCAN relaxed in our DFT code, in a cell that a learned potential had quenched. A defect's structure is a minimum from a search about one site. It needn't be the lowest there, nor its charge the stable one. The cell has one defect for about 100 O, and a uniform background cancels any charge. Its O are matched to the perfect film's by the least movement, which also names any vacant site, and a distance from the defect is from the nearest of that site and its H. r²SCAN and LAK are meta-GGAs, and HSE06 is a screened hybrid. A shift is a core electron's binding energy, as XPS sees it, less its element's mean in the perfect cell. An initial-state shift has no hole, and is that of the depth of r²SCAN's 1s level, for the metals too. A shift with the hole comes from the cost in total energy of taking an electron from one atom's O 1s, In 3d, Ga 2p or Zn 2p shell and out of the cell, while the valence electrons relax, without spin, and the atoms and the other core electrons are held. That cost less the 1s level's depth is set against its mean over eight O, or two atoms of that metal, drawn at random from the perfect cell, and the difference is added to the initial-state shift. A defect's cell is aligned with the perfect one on the levels of the half of the atoms that lie furthest from the defect. The atoms described are any hydroxyl's O, the nearest metal to any H on metal and, where electrons are trapped, the nearby metal or pair of metals whose spheres gain most s electrons in r²SCAN. Beside an H, those must also match the metals that hold the electrons in our DFT code. If that leaves no O or no metal, the most changed one is added, which is that within 4 Å whose 1s level the defect moves most, up or down. In, Ga and Zn count as bonded to O within 2.65, 2.35 and 2.5 Å, and to H within 2.45, 2.2 and 2.25, and H to O within 1.3.", "film's_making": "The film is modelled by 8 cubic, periodic and stoichiometric cells of 180 atoms, with no surface and no hydrogen of their own. A learned potential cooled each from a melt, at 10 K/ps from 1,900 to 700 K, at no pressure. r²SCAN relaxed the cells to zero pressure, though a cube keeps a shear stress of about 1 GPa, and aged them: it put a vacancy (neutral, and +2) or a proton at each O, or a hydride beside each metal atom, relaxed, undid that and relaxed again, and kept any form that was over 0.04 eV lower with no O–O or metal–metal bond. A wider search can still find lower ones. A sputtered or ALD film isn't made so, and its structure may differ.", "known_errors": "An initial-state shift can have the wrong sign beside a defect: in our first 450 or so defects, r²SCAN's hole added 0.4 to 1.0 eV at a hydroxyl, and took 0.3 to 1.0 eV from a metal with trapped electrons, 0.2 ± 0.1 from a hydride's metal and 0.1 ± 0.2 from an O beside a vacancy. Beside a charged defect that was alone, with no free carriers, the shifts would be roughly 0.2 eV higher for each positive charge and lower for each negative one, which can be 100% of them, and that isn't added. The few drawn atoms leave the zero of the shifts with a hole unsure by about 0.04 eV, or 8% of a shift of 0.5 eV. In five defects' cells, a cutoff of 600 eV or four k-points moved r²SCAN's shifts by at most 0.01 eV, or 2% of their mean size. Between gases, such shifts were within about 5% of those of PySCF with all electrons, though each metal had only two or three gases. No larger cell was tried, and no second code has repeated a film.", "lab_check": "Against hydroxyls' measured O 1s shifts in eight crystalline hydroxides and oxyhydroxides, r²SCAN's were 14% (0.16 eV) off on average, mostly too small, which passes our bar of 25%. LAK's and HSE06's were 12% off. In amorphous InGaZnO₄, ZnGa₂O₄ and ZnAl₂O₄, seven separations of O 1s from a metal's line, less the same in that metal's own oxide, were 92% (0.23 eV) off in r²SCAN, which misses that bar, though the sources themselves scatter by 0.1 to 0.3 eV. The shifts of metal–metal bonds in GaSe and InSe had the right sign and were 33% too small, but are too few for a test. No shift at a vacancy or a hydride was checked.", "series": "XPS shifts: oxygen vacancies in amorphous In–Ga oxide (In:Ga = 2:1)", "cell": {"name": "cell 8, site 99", "atoms_with_no_defect": "In48 Ga24 O108", "side_Å": 13.11, "film's_density_g/cm³": 6.44}, "charge": "0", "metals_about_the_vacant_site_in_the_perfect_film": "In2Ga2", "atoms_within_4_Å_of_the_defect_or_described_below,_by_their_numbers_in_this_cell,_xyz_in_Å": "the vacant site: 0.00 0.00 0.00; In 27: -0.85 -1.13 -0.93; Ga 62: 1.00 -0.96 1.00; In 16: -0.67 1.81 0.87; O 120: 0.43 -0.15 -2.51; O 127: 0.20 2.37 -0.92; Ga 60: 1.48 1.36 -2.03; O 94: 2.61 1.06 -0.60; O 173: 0.07 -2.44 1.65; O 140: 2.61 -1.50 0.27; O 78: 1.26 -0.43 2.83; O 176: 1.22 2.27 1.80; O 111: 0.35 -2.93 -1.25; O 86: -2.73 1.68 0.42; O 174: -1.12 1.32 2.97; O 122: -2.57 -0.98 -2.07; O 119: -2.27 -2.68 -0.03; Ga 48: 2.64 2.41 0.63; In 2: -3.49 0.78 -1.44; Ga 51: 0.84 1.53 3.53", "about_this_form": ["The film doesn't go back once this defect is undone, so its changes include a lasting rearrangement."], "atoms": [{"line": "O 1s of atom 119", "is": "the most changed O within 4 Å", "neighbours_(and_how_many_O_each_metal_has)": "Ga at 1.89 Å (6 O), In at 2.23 Å (6 O), In at 2.26 Å (6 O), In at 2.28 Å (4 O)", "from_the_defect_Å": 3.51, "in_the_perfect_film": "Ga at 1.87 Å (5 O), In at 2.17 Å (6 O), In at 2.28 Å (6 O), In at 2.41 Å (6 O)", "moved_from_there_Å": 0.25, "initial-state_shift_in_r²SCAN_eV": -0.31, "of_which_the_change_from_the_perfect_film_eV": -0.46, "shift_with_the_hole_eV": {"r²SCAN": -0.47, "LAK": -0.49, "HSE06": -0.49}}, {"line": "In 3d of atom 27", "is": "a metal with a share of the trapped electrons", "neighbours": "O at 2.07, 2.19, 2.25 and 2.28 Å; nearest metal Ga at 2.68 Å", "from_the_defect_Å": 1.69, "in_the_perfect_film": "O at 2.04, 2.13, 2.17, 2.18, 2.20 and 2.38 Å; nearest metal Ga at 3.04 Å", "moved_from_there_Å": 0.54, "s_electrons_gained_in_r²SCAN": 0.11, "initial-state_shift_in_r²SCAN_eV": 0.39, "of_which_the_change_from_the_perfect_film_eV": 0.48, "shift_with_the_hole_eV": {"r²SCAN": -0.13, "LAK": -0.14, "HSE06": -0.19}}, {"line": "Ga 2p of atom 62", "is": "a metal with a share of the trapped electrons", "neighbours": "O at 1.85, 1.87 and 1.92 Å; nearest metal In at 2.68 Å", "from_the_defect_Å": 1.71, "in_the_perfect_film": "O at 1.82, 1.85, 1.85 and 1.91 Å; nearest metal In at 3.08 Å", "moved_from_there_Å": 0.17, "s_electrons_gained_in_r²SCAN": 0.06, "initial-state_shift_in_r²SCAN_eV": 0.24, "of_which_the_change_from_the_perfect_film_eV": 0.28, "shift_with_the_hole_eV": {"r²SCAN": -0.34, "LAK": -0.38, "HSE06": -0.34}}], "other_atoms_within_4_Å": {"columns": "the atom (and its neighbours), its distance from the defect in Å, its initial-state shift in r²SCAN, and the change in that from the perfect film, in eV", "rows": ["In 16 (5 O, was 6 O) 2.11 0.10 0.50", "O 120 (In2Ga2) 2.55 0.62 0.23", "O 127 (In2Ga) 2.55 -0.27 -0.15", "Ga 60 (5 O) 2.86 0.06 -0.04", "O 94 (InGa2) 2.88 -0.02 -0.18", "O 173 (In2Ga) 2.95 -0.39 -0.19", "O 140 (In2Ga) 3.02 -0.29 -0.10", "O 78 (In2Ga2) 3.12 0.69 -0.09", "O 176 (InGa2) 3.14 0.01 -0.06", "O 111 (In3Ga) 3.21 0.01 -0.17", "O 86 (In3Ga) 3.24 0.10 0.16", "O 174 (In2Ga2) 3.44 0.27 0.05", "O 122 (In3Ga, was In3) 3.44 -0.56 -0.33", "Ga 48 (4 O) 3.63 -0.04 -0.14", "In 2 (6 O, was 5 O) 3.85 -0.46 -0.30", "Ga 51 (6 O) 3.94 0.04 -0.07"]}, "initial-state_shifts_in_r²SCAN_of_the_cell's_107_O": {"mean_change_from_the_perfect_film_of_the_12_within_4_Å_eV": -0.11, "greatest_eV": {"here": 0.82, "at_the_same_sites_in_the_perfect_film": 0.8}, "number_over_+0.8_eV": {"here": 2, "at_the_same_sites_in_the_perfect_film": 1}}, "mean_seconds_for_one_hole_on_16_vCPUs,_with_the_last_two_starting_from_r²SCAN's_orbitals": {"the start in PBEsol": 314, "r²SCAN": 522, "LAK": 707, "HSE06": 2872}, "run_times": ["r²SCAN ground state, with core levels and field gradients, in VASP, 2 runs (179 to 180 atoms): 568 to 670 s each on 16 vCPUs (Intel Xeon).", "single points with a core hole in r²SCAN, then LAK, then HSE06, in VASP, 3 runs (179 atoms): 3,486 to 5,288 s each on 16 vCPUs (AMD EPYC, Intel Xeon).", "LAK ground state, with core levels and field gradients, in VASP (179 atoms): 707 s on 16 vCPUs (Intel Xeon).", "HSE06 ground state, with core levels and field gradients, in VASP (179 atoms): 4,054 s on 16 vCPUs (AMD EPYC)."]}